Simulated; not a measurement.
{"formula": "Ta2RhAu", "space_group": "P4mm", "property": "orbital make-up of the electronic states", "method": {"name": "r²SCAN, with Löwdin's projections of the states", "program": "our DFT code", "known_error": "In our tests on 61 crystals, our DFT code and VASP agreed within 0.05 eV on a centre and 1 point on a share nine times in ten, but another choice of orbitals often changes a share by 10 to 60% of itself, and typically moves a centre by 0.1 eV, or by 0.3 for an early metal's d and 0.7 for a metal's p."}, "notes": ["Our DFT code projects the states on free atoms' orbitals, made orthogonal by Löwdin's method, and our own script averages over energy, so counts and shares are approximate.", "A shell's centre is the mean energy of the middle 80% of its filled states, over all its element's atoms, and its marks are the means around their 10% and 90% points. Its count includes its share of the bonds, so a formally empty shell has one too.", "Energies are from the Fermi level, and states are counted down to −12 eV, or −17 for Ta 5d. A shell may have gaps between its marks, so its centre is a mean and needn't be a level. Weight in a distant band can pull a mark far out, and the centre too.", "Densities of states are of both spins, and are converged to about 5%, except beside narrow peaks and in dips. Those at the Fermi level are averaged over about 0.1 eV, so beside a steep edge they take in its tail.", "The rest of the states lies in shells that aren't named, such as most elements' outer s, or in no orbital, as between the atoms. Most metals' empty p shells aren't projected on, so their neighbours' counts and shares take in part of that weight.", "These states are calculated without spin–orbit coupling, which would split Au 5d and Ta 5d."], "structure": {"cell": {"a": 3.299, "c": 6.147}, "sites": [["Ta", "1a", 0, 0, 0], ["Ta", "1b", 0.5, 0.5, 0.2856], ["Rh", "1a", 0, 0, 0.4922], ["Au", "1b", 0.5, 0.5, 0.7596]], "relaxed_in": "r²SCAN", "starting_structure": "a calculated one from the Alexandria database"}, "values": {"filled_shells": {"Ta 5d": {"electrons_per_atom": 3.9, "centre_eV": -2.87, "lower_mark_eV": -5.9, "upper_mark_eV": -0.8}, "Rh 4d": {"electrons_per_atom": 8.3, "centre_eV": -2.91, "lower_mark_eV": -5.3, "upper_mark_eV": -1.1}, "Au 5d": {"electrons_per_atom": 9.5, "centre_eV": -5.74, "lower_mark_eV": -6.8, "upper_mark_eV": -3.2}}, "states_at_the_fermi_level_per_eV_per_atom": 0.52, "mean_states_per_eV_per_atom_in_ranges_from_the_fermi_level": {"−1.5 to 0 eV": 0.68, "−0.3 to 0 eV": 0.47, "0 to 0.3 eV": 0.7, "0 to 1.5 eV": 0.67}, "shares_at_the_fermi_level_percent": {"Ta 5d": 53, "Rh 4d": 19, "Au 5d": 3, "the rest": 24}, "states_at_the_fermi_level_per_eV_per_atom_of_its_element": {"Ta 5d": 0.56, "Rh 4d": 0.4, "Au 5d": 0.07}}, "ground_state": {"method": "r²SCAN", "program": "our DFT code", "energy_above_hull_meV_per_atom": 26, "magnetic_order": "none"}, "notes_on_the_results": {"notes": ["Within 1.5 eV of the Fermi level the density of states, per eV and atom and averaged over about 0.1 eV, is highest (1.08) at −1.15 eV. Within 1.5 eV of the Fermi level it is lowest (0.44) at −0.50 eV."]}, "run_times": {"this_property": ["Our DFT code, r²SCAN single point with density of states (4 atoms, 726 k-points, 4,400-point k-mesh for the density of states): 38 s on 4 vCPUs (AMD EPYC)."]}}